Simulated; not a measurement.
{"formula": "Sr2Ir3", "space_group": "Cmce", "property": "Mössbauer parameters", "of": {"nucleus": "193Ir"}, "method": {"name": "r²SCAN", "program": "dft", "known_error": "These runs use's own PAW data, which differ from the ground state's."}, "notes": ["Spin–orbit coupling is left out, which can move the gradients at and beside Ir. In our tests it moved some heavy elements' by next to nothing, and Bi's in Bi₂Se₃ by over half."], "values": {"sites": {"Ir1": {"isomer_shift_mm_per_s": 1.66, "quadrupole_splitting_mm_per_s": 3.47, "Vzz_1e21_V_per_m2": 21.4, "asymmetry": 0.56, "Vzz_axis": "at 89° to its shortest bond (to Ir)"}, "Ir2": {"isomer_shift_mm_per_s": 2.05, "quadrupole_splitting_mm_per_s": 2.18, "Vzz_1e21_V_per_m2": 13.3, "asymmetry": 0.61, "Vzz_axis": "along b"}}, "mean_isomer_shift_mm_per_s": 1.92}, "structure": {"cell": {"a": 5.172, "b": 10.775, "c": 8.166}, "sites": [["Sr", "8f", 0, 0.156, 0.4047], ["Ir", "4a", 0, 0, 0], ["Ir", "8e", 0.25, 0.4141, 0.25]], "relaxed_in": "r²SCAN", "starting_structure": "a calculated one from the Alexandria database"}, "ground_state": {"method": "r²SCAN", "program": "dft", "energy_above_hull_meV_per_atom": 41, "magnetic_order": "none"}, "notes_on_the_results": {"notes": ["The parameters are for atoms at rest. Velocities are for the γ ray of 73 keV. The splitting has the sign of eQVzz, for the ground level's tabulated quadrupole moment Q of +751 mb (Stone, IAEA, INDC(NDS)-0833, 2021). A site's number counts its element's sites in the structure's order.", "By Löwdin's projections in the DFT code, Ir1's d orbitals hold 7.99 electrons, and dxy + dx²−y² − (dxz + dyz)/2 − dz² is −0.25, with z along the axis of Vzz; Ir2's d orbitals hold 7.99 electrons, and dxy + dx²−y² − (dxz + dyz)/2 − dz² is −0.16, with z along the axis of Vzz. These counts move charge from anions to cations, so they compare only between sites with like neighbours, and to about 0.03 electron. A positive imbalance makes Vzz more positive, but uneven p orbitals, which aren't counted, often outweigh it.", "The isomer shift is against Ir metal, from the density at the nucleus by a straight line that is fitted to the measured shifts of 7 sites. So few sites make the known error itself unsure, and five of them are complex ions, which we calculated in salts of our own choice."]}, "run_times": {"this_property": ["r²SCAN single point with electric field gradients (10 atoms, 1,920 k-points): 4.8 min on 4 vCPUs (Intel Xeon).", "r²SCAN single point with electric field gradients on a coarser k-mesh as a check (10 atoms, 768 k-points): 53 s on 4 vCPUs (Intel Xeon).", "r²SCAN single point (10 atoms, 400 k-points): 32 s on 4 vCPUs (AMD EPYC).", "Together these used 25 vCPU-minutes."]}}